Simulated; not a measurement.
{"fragment": "Si2H6", "formula": "Si2H6", "covered_by": "Cl*, 14 in the cell, or 10.3 a nm²", "face": "C54-TiSi₂(111)", "about": "Part of a network of reactions for the thermal atomic layer deposition of TiSi2 on itself. The slab was cut from the crystal at rev-vdW-DF2's lattice (a = 4.805, b = 8.267, c = 8.541 Å), and is 6.9 Å thick, with its lowest 42% of atoms held and Si outermost. In rev-vdW-DF2 it had the lowest surface energy of 26 endings of 9 low-index faces that aren't polar, each in its smallest cell, at chemical potentials midway between those of the film's equilibria with its two neighbouring solids. In rev-vdW-DF2's tests of this slab with Cl, CO and an adatom, a finer k-mesh than the energies' moved an energy of adsorption by up to 0.01 eV (1.1%), a wider cell (where the site was the same) by 0.006 eV (0.5%), and more held layers by 0.04 eV (3.5%), where the percentages are of those energies' mean size. The film is taken to be this form of the crystal, though it may grow in another, or be amorphous.", "method": "Plane-wave PAW DFT in our DFT code. rev-vdW-DF2 made the structures and vibrations, from starts that learned potentials proposed, and r²SCAN+rVV10, optB88-vdW and RPBE are single points on those structures. optB88-vdW is close kin to rev-vdW-DF2, so their agreement shows little. RPBE has no dispersion, so it binds large fragments too weakly, to the slab and to each other. A star marks what is adsorbed. Energies are electronic, with no zero-point energy unless they say so. PET-MAD ran with D3 dispersion. The slab is Ti24Si48, with its lowest 30 atoms held, in a cell of 1.36 nm² by 27.5 Å, with a dipole correction. Its k-mesh is 2×2 shifted for structures and 3×3 for energies, which are extrapolated from a Gaussian smearing of 0.2 eV. Each energy had a search for lower electronic states. rev-vdW-DF2's also tested for a magnet, and the other methods have spin only where it found one. In a bond or a structure the slab's atoms are marked (s) and the layer's (l), and z is from the slab's highest atom under the layer alone. Atoms count as bonded within 1.22 times the sum of their covalent radii plus 0.1 Å, and hollows of different stacking aren't told apart. Wavenumbers are with the slab held still, so by the reduced mass the stretch of a bond to one of its atoms is too low, by up to about half where that atom is much the lighter. The layer is held still too, so the stretch of a heavy atom's bond to one of its light atoms can be several times too low. The layer's copies are spectators, and whatever the equation names is added to them. Every structure has that same count, which stay whole on the slab but are arranged anew, and its energy is taken against the layer alone, as its own search arranged it, which needn't be the lowest way. What is added can squeeze the spectators into the rest of a small cell, which can cost more than on a wide face at this coverage. Only a metal atom that is added, bare or in a complex, may bond to spectators, and not if one of its ligands is their like. Any other bond to one counts as another species, and so as another step. Whether such a layer would form, or last at a process's temperature, isn't tested here.", "the_layer_alone_in_rev-vdW-DF2": {"copies_by_their_bonds": {"Cl to 1 Si and 1 Ti": 6, "Cl to 1 Si": 6, "Cl to 1 Si and 2 Ti": 2}, "it_rebuilds_the_face": "It moves atoms of the slab by up to about 1.6 Å."}, "known_errors": ["Against 9 binding energies of H, O and small molecules on Ru, Rh and Ir, derived from measurements, the mean absolute error was 0.33 eV (29% of the mean size) in rev-vdW-DF2, 0.49 (43%) in r²SCAN+rVV10, 0.33 (29%) in optB88-vdW and 0.29 (25%) in RPBE. In rev-vdW-DF2, all of them were too strong. RPBE's error is mostly that of NH₃ and two alkanes, which it binds too weakly or not at all. In rev-vdW-DF2, 7 differences between them of over 0.2 eV (0.61 on average) were 25% off, and 100% had the right sign. So rev-vdW-DF2 missed our pass mark (0.2 eV and 25%, with differences under 50% off and 85% right in sign). Trends between faces are barely tested. No measured case had a halogen, a precursor or a large ligand, or was on Mo or a compound.", "That check is of clean faces. Among spectators only two values were checked, water's binding among O on Ru and CO's barrier to burning among O on Rh (with 0.44 of a layer, against the measured 0.5), and the mean absolute error was 0.18 eV (20% of the mean size) in rev-vdW-DF2, 0.33 (37%) in r²SCAN+rVV10, 0.18 (21%) in optB88-vdW and 0.27 (30%) in RPBE. These are too few for a pass.", "A lower arrangement may exist. A fragment that is no step's reactant has seldom had such a start.", "Of 161 random states and tops on covered faces, a search twice as long from another seed found one lower by over 0.1 eV for 29 (18%), by 1.12 eV at most, and only a higher one for 25. It found one for 1 of the 2 that had none.", "In 14 random cases with no spin in the narrower cells, VASP's r²SCAN+rVV10 gave the saddles' heights over their two ends within 0.008 eV of this program's on average (1.0% of their mean size), and 0.04 eV at worst."], "search": "The learned potential PET-MAD relaxed 56 starts, and then 40 changes to the lowest. The starts brought the free molecule down onto the layer or into a hole in it, or took its poses from the clean face, so a lower form may lie behind a barrier. Some were set aside, as one of the slab's atoms left its site (8 starts); it broke up (3 starts); a spectator rose out of contact with the slab (1 start); it bonded to a spectator (1 start). Another learned potential relaxed the lowest again. DFT relaxed 5 of the proposed structures.", "reaction": "Si2H6(g) → Si2H6*", "its_energy_eV": {"covered": {"rev-vdW-DF2": -0.3, "r²SCAN+rVV10": -0.29, "optB88-vdW": -0.41, "RPBE": 0.18, "range": "0.59 eV, 200% of their mean size (0.12 eV without RPBE)", "signs": "differ, but only by RPBE's"}, "clean": {"rev-vdW-DF2": -0.58, "r²SCAN+rVV10": -0.6, "optB88-vdW": -0.52, "RPBE": 0.21}}, "rise_from_the_clean_face_eV": {"rev-vdW-DF2": 0.28, "r²SCAN+rVV10": 0.32, "optB88-vdW": 0.11, "RPBE": -0.03, "range": "0.35 eV, 189% of their mean size (0.21 eV without RPBE)", "signs": "too near zero to tell"}, "in_rev-vdW-DF2": {"bonded": "it lies clear of the slab", "bonded_on_the_clean_face": "Si to 1 Si and 1 Ti; H to 1 Si and 1 Ti", "bonds_to_the_slab_Å": "none, and the nearest contact is 4.23 Å", "own_bonds_Å": {"Si1–H2": 1.49, "Si1–H3": 1.5, "Si1–H4": 1.5, "Si1–Si5": 2.35, "Si5–H6": 1.5, "Si5–H7": 1.49, "Si5–H8": 1.49}, "bader_charge_e": 0.01, "bader_charges_e": {"Si1": 1.93, "H2": -0.65, "H3": -0.64, "H4": -0.65, "Si5": 1.95, "H6": -0.65, "H7": -0.64, "H8": -0.64}, "work_function_eV": {"the_layer_alone": 5.42, "with_it": 5.43}, "wavenumbers_cm-1": "30 43 51 60 74 130 185 361 375 417 606 611 813 888 908 912 922 928 2138 2147 2149 2154 2159 2167", "to_the_nearest_spectators_Å": ["H7–Cl(l) 3.07", "Si5–Cl(l) 3.63", "H3–Cl(l) 3.64"], "structure_Å": "Si1 0.00 0.00 4.22; H2 0.14 0.80 5.47; H3 -0.02 0.94 3.05; H4 1.20 -0.88 4.08; Si5 -1.95 -1.30 4.33; H6 -1.81 -2.27 5.46; H7 -2.16 -2.08 3.07; H8 -3.14 -0.45 4.58; Cl(l) -3.72 -1.98 0.42; Cl(l) -2.85 0.92 1.60; Cl(l) -1.19 3.48 0.73"}, "notes": ["Si2H6* is bound differently on the clean face (Si to 1 Si and 1 Ti; H to 1 Si and 1 Ti), so the two faces' values are of unlike states."], "doubts": ["Some of these results are doubtful; see the notes after them."], "notes_on_the_results": {"doubts": ["Si2H6*, with the layer, moves an atom of the slab by about 2.01 Å, so it doesn't simply lie on the face as that was cut.", "In rev-vdW-DF2 1 of 5 starts of Si2H6* didn't stay as they were. The lowest of those moved an atom of the surface by 2.4 Å, 0.74 eV below the given state, which may be short-lived.", "On PET-MAD 6 of 56 starts of Si2H6* broke up, so it may split where it reaches the slab, as most of those starts put it in a ready hole in the layer. Its state is only the lowest that stayed whole.", "In rev-vdW-DF2 2 of 5 starts of Si2H6* on the clean face didn't stay as they were. The lowest of those became SiH3SiH2* + H*, 0.02 eV below the given state, which may be short-lived."]}, "run_times": ["a search for a fragment's layers with the learned potential PET-MAD (96 atoms): 2,036 s on 16 vCPUs (AMD EPYC).", "anneals by molecular dynamics, and relaxations with a learned potential, and not DFT (86 atoms): 77 s on one shared H100.", "relaxations with a learned potential, and not DFT, 2 runs (86 to 94 atoms): 2 s each on one shared H100.", "rev-vdW-DF2 relaxation of a slab in our DFT code, 10 runs (86 to 94 atoms): 74 to 919 s each on 16 vCPUs (AMD EPYC, Intel Xeon).", "rev-vdW-DF2 single point on a slab in our DFT code, with a search for lower electronic states, 6 runs (86 to 94 atoms): 22 to 262 s each on 16 vCPUs (AMD EPYC, Intel Xeon).", "a search for a fragment's poses with the learned potential PET-MAD (80 atoms): 400 s on 16 vCPUs (AMD EPYC).", "a search for a fragment's poses among spectators with the learned potential PET-MAD (94 atoms): 607 s on 16 vCPUs (AMD EPYC).", "r²SCAN+rVV10 single point on a slab in our DFT code, with a search for lower electronic states, 3 runs (86 to 94 atoms): 114 to 151 s each on 16 vCPUs (AMD EPYC).", "optB88-vdW single point on a slab in our DFT code, with a search for lower electronic states, 3 runs (86 to 94 atoms): 42 to 96 s each on 16 vCPUs (AMD EPYC, Intel Xeon).", "RPBE single point on a slab in our DFT code, with a search for lower electronic states, 3 runs (86 to 94 atoms): 34 to 55 s each on 16 vCPUs (AMD EPYC, Intel Xeon).", "rev-vdW-DF2 force constants of an adsorbate by finite differences in our DFT code, 2 runs (94 atoms): 470 to 809 s each on 16 vCPUs (Intel Xeon)."]}